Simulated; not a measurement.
{"material": "amorphous Al₀.₅B₀.₅O₀.₉₁N₀.₃₉ on GaN", "family": "amorphous insulators on GaN and silicon carbide", "design": {"channel": "GaN", "host": "Al", "guest": "B", "share": 0.5, "nitrogen": 0.3}, "what": "one periodic stack of amorphous Al₀.₅B₀.₅O₀.₉₁N₀.₃₉ and GaN(0001), with two interfaces", "formula": "Al31Ga120B31H18N146O63", "method": "Quenched from the melt with the learned potential PET-MAD, and partly relaxed in r²SCAN with the channel's inner planes held. The barriers use this stack's line-up, HSE06 edges for the channel, and dielectric-dependent PBE0 edges for the vibrating glass. The channel is two mirrored halves, whose backs are capped with hydrogen and face each other across a gap.", "check_against_measurements": {"summary": "Barriers for holes were compared with 18 photoemission values from three groups, mostly of simple oxides on GaN. A change of insulator within one group's values was 0.63 eV off, against 1.03 eV for predicting no change, but among the metal oxides alone it was hardly better than predicting no change. Barriers for electrons failed the same check (1.6 eV off, no better than no change), and oxynitrides, the interface's own dipole and the other properties are unchecked.", "properties": {"barrier for holes": {"bar": "missed, with an error in a change of 0.63 eV, where 0.5 was allowed and predicting no change gives 1.03", "least_change_taken_as_resolved": "0.65 eV"}}, "failed": {"barrier for electrons": "an error in a change of 1.63 eV, against a bar of 0.50 and 1.60 for predicting no change"}}, "known_limit": "Against 12 measured cases on GaN and SiC, ten of this method's conduction edges were within about 0.8 eV, as often high as low. MgO's was about 3 eV too low, and that of an oxide of Al and Ti 1.5 eV too high. So a change in the barrier for electrons between insulators was no better than predicting none.", "caveats": ["By our own rule, a cell is partly crystallised if its cations' strongest Bragg peak is over half a perfect crystal's. Glassy ones have 0.15 to 0.4 of it, and some lie between.", "The hybrid's gaps of these glasses can miss those of real films by about 2 eV either way. Silica's is 9.9 eV against a measured 8.9 (Afanas'ev and Stesmans, 2000), and MgO's barriers on GaN are 2.3 eV for holes and 0.1 for electrons, against a measured 1.2 and 2.8 (Supardan and colleagues, 2019)."], "against_photoemission": "This very pair wasn't compared. In the check's Al₂O₃ on GaN, the insulator's conduction edge over the channel's valence edge is 0.13 eV above the median of 3 series of measurements (whose values span 0.8 eV), and the barrier for holes is within 0.1 eV of the median of 2 series of measurements (whose values span 0.8 eV). In the check's Al₀.₆₄Ti₀.₃₆O₁.₆₈ on GaN, the insulator's conduction edge over the channel's valence edge is 1.55 eV above one group's measured value, and the barrier for holes is 0.66 eV above one group's measured value. Nitrogen moves the valence edge, and this design may miss by another amount.", "quench_ps": 13.8, "partly_crystallised": false, "strongest_bragg_peak_of_the_cations": 0.167, "barriers_ev": {"electrons": 4.109, "holes": -0.478}, "r2scan_gap_at_one_k_point_ev": 0.268, "largest_force_left_ev_angstrom": 0.059, "structure_from_learned_potential": {"lattice_angstrom": [[9.567, 5.524, 0.0], [-9.567, 5.524, 0.0], [0.0, 0.0, 46.833]], "sites_fractional": [["Ga", 0.9925, 0.4952, 0.6006], ["Ga", 0.1743, 0.8268, 0.5995], ["Ga", 0.0027, 0.9984, 0.5984], ["Ga", 0.1671, 0.337, 0.5974], ["Ga", 0.3293, 0.6599, 0.5944], ["Ga", 0.3371, 0.1742, 0.5999], ["Ga", 0.5076, 0.5028, 0.5953], ["Ga", 0.662, 0.8375, 0.5986], ["Ga", 0.5027, 0.003, 0.5964], ["Ga", 0.6585, 0.3196, 0.6022], ["Ga", 0.8334, 0.6717, 0.5985], ["Ga", 0.8374, 0.1761, 0.6003], ["N", 0.1605, 0.6588, 0.5847], ["N", 0.3319, 0.0026, 0.5867], ["N", 0.166, 0.1672, 0.5862], ["N", 0.3377, 0.4985, 0.5838], ["N", 0.494, 0.8307, 0.5842], ["N", 0.5014, 0.3324, 0.5846], ["N", 0.671, 0.6756, 0.5842], ["N", 0.8357, 0.004, 0.5877], ["N", 0.671, 0.1669, 0.584], ["N", 0.8245, 0.498, 0.5875], ["N", 0.0074, 0.8324, 0.5864], ["N", 0.0022, 0.337, 0.5846], ["Ga", 0.1643, 0.665, 0.543], ["Ga", 0.3329, 0.0007, 0.5439], ["Ga", 0.1671, 0.1669, 0.5437], ["Ga", 0.3338, 0.4992, 0.5423], ["Ga", 0.5, 0.8334, 0.5427], ["Ga", 0.5009, 0.3323, 0.5434], ["Ga", 0.6678, 0.6682, 0.5429], ["Ga", 0.8336, 0.0015, 0.5443], ["Ga", 0.6682, 0.1681, 0.5432], ["Ga", 0.8311, 0.4987, 0.5448], ["Ga", 0.001, 0.8328, 0.5438], ["Ga", 0.9997, 0.3339, 0.5434], ["N", 0.0, 0.5, 0.53], ["N", 0.1667, 0.8333, 0.53], ["N", 0.0, 0.0, 0.53], ["N", 0.1667, 0.3333, 0.53], ["N", 0.3333, 0.6667, 0.53], ["N", 0.3333, 0.1667, 0.53], ["N", 0.5, 0.5, 0.53], ["N", 0.6667, 0.8333, 0.53], ["N", 0.5, 0.0, 0.53], ["N", 0.6667, 0.3333, 0.53], ["N", 0.8333, 0.6667, 0.53], ["N", 0.8333, 0.1667, 0.53], ["Ga", 0.0, 0.5, 0.4882], ["Ga", 0.1667, 0.8333, 0.4882], ["Ga", 0.0, 0.0, 0.4882], ["Ga", 0.1667, 0.3333, 0.4882], ["Ga", 0.3333, 0.6667, 0.4882], ["Ga", 0.3333, 0.1667, 0.4882], ["Ga", 0.5, 0.5, 0.4882], ["Ga", 0.6667, 0.8333, 0.4882], ["Ga", 0.5, 0.0, 0.4882], ["Ga", 0.6667, 0.3333, 0.4882], ["Ga", 0.8333, 0.6667, 0.4882], ["Ga", 0.8333, 0.1667, 0.4882], ["N", 0.1667, 0.6667, 0.4745], ["N", 0.3333, 1.0, 0.4745], ["N", 0.1667, 0.1667, 0.4745], ["N", 0.3333, 0.5, 0.4745], ["N", 0.5, 0.8333, 0.4745], ["N", 0.5, 0.3333, 0.4745], ["N", 0.6667, 0.6667, 0.4745], ["N", 0.8333, 1.0, 0.4745], ["N", 0.6667, 0.1667, 0.4745], ["N", 0.8333, 0.5, 0.4745], ["N", 0.0, 0.8333, 0.4745], ["N", 1.0, 0.3333, 0.4745], ["Ga", 0.1667, 0.6667, 0.4327], ["Ga", 0.3333, 1.0, 0.4327], ["Ga", 0.1667, 0.1667, 0.4327], ["Ga", 0.3333, 0.5, 0.4327], ["Ga", 0.5, 0.8333, 0.4327], ["Ga", 0.5, 0.3333, 0.4327], ["Ga", 0.6667, 0.6667, 0.4327], ["Ga", 0.8333, 1.0, 0.4327], ["Ga", 0.6667, 0.1667, 0.4327], ["Ga", 0.8333, 0.5, 0.4327], ["Ga", 0.0, 0.8333, 0.4327], ["Ga", 1.0, 0.3333, 0.4327], ["N", 0.0, 0.5, 0.4191], ["N", 0.1667, 0.8333, 0.4191], ["N", 0.0, 0.0, 0.4191], ["N", 0.1667, 0.3333, 0.4191], ["N", 0.3333, 0.6667, 0.4191], ["N", 0.3333, 0.1667, 0.4191], ["N", 0.5, 0.5, 0.4191], ["N", 0.6667, 0.8333, 0.4191], ["N", 0.5, 0.0, 0.4191], ["N", 0.6667, 0.3333, 0.4191], ["N", 0.8333, 0.6667, 0.4191], ["N", 0.8333, 0.1667, 0.4191], ["Ga", 0.0, 0.5, 0.3773], ["Ga", 0.1667, 0.8333, 0.3773], ["Ga", 0.0, 0.0, 0.3773], ["Ga", 0.1667, 0.3333, 0.3773], ["Ga", 0.3333, 0.6667, 0.3773], ["Ga", 0.3333, 0.1667, 0.3773], ["Ga", 0.5, 0.5, 0.3773], ["Ga", 0.6667, 0.8333, 0.3773], ["Ga", 0.5, 0.0, 0.3773], ["Ga", 0.6667, 0.3333, 0.3773], ["Ga", 0.8333, 0.6667, 0.3773], ["Ga", 0.8333, 0.1667, 0.3773], ["N", 0.1667, 0.6667, 0.3636], ["N", 0.3333, 1.0, 0.3636], ["N", 0.1667, 0.1667, 0.3636], ["N", 0.3333, 0.5, 0.3636], ["N", 0.5, 0.8333, 0.3636], ["N", 0.5, 0.3333, 0.3636], ["N", 0.6667, 0.6667, 0.3636], ["N", 0.8333, 1.0, 0.3636], ["N", 0.6667, 0.1667, 0.3636], ["N", 0.8333, 0.5, 0.3636], ["N", 0.0, 0.8333, 0.3636], ["N", 1.0, 0.3333, 0.3636], ["H", 0.3333, 1.0, 0.3418], ["H", 0.1667, 0.1667, 0.3418], ["H", 0.3333, 0.5, 0.3418], ["H", 0.5, 0.8333, 0.3418], ["H", 0.6667, 0.6667, 0.3418], ["H", 0.6667, 0.1667, 0.3418], ["H", 0.8333, 0.5, 0.3418], ["H", 0.0, 0.8333, 0.3418], ["H", 1.0, 0.3333, 0.3418], ["Ga", 0.0055, 0.4998, 0.0031], ["Ga", 0.1749, 0.8319, 0.003], ["Ga", 0.0008, 0.9949, 0.0009], ["Ga", 0.1644, 0.3403, 0.0005], ["Ga", 0.3444, 0.6699, 0.9957], ["Ga", 0.328, 0.1585, 0.003], ["Ga", 0.5034, 0.4971, 0.0068], ["Ga", 0.6704, 0.8341, 0.0017], ["Ga", 0.4984, 0.9973, 0.9987], ["Ga", 0.675, 0.3362, 0.9962], ["Ga", 0.8388, 0.6681, 0.0048], ["Ga", 0.8359, 0.1643, 0.9999], ["N", 0.1774, 0.6643, 0.0135], ["N", 0.3356, 0.9995, 0.0162], ["N", 0.1655, 0.1709, 0.0121], ["N", 0.3386, 0.5025, 0.0129], ["N", 0.5021, 0.8332, 0.0132], ["N", 0.5013, 0.3275, 0.0121], ["N", 0.6687, 0.6629, 0.0153], ["N", 0.839, 0.0009, 0.0145], ["N", 0.6678, 0.1663, 0.0117], ["N", 0.8366, 0.4987, 0.0144], ["N", 0.0057, 0.8347, 0.0165], ["N", 0.9983, 0.3312, 0.0153], ["Ga", 0.169, 0.6665, 0.0555], ["Ga", 0.3342, 0.9993, 0.0568], ["Ga", 0.1657, 0.1671, 0.0554], ["Ga", 0.3327, 0.5015, 0.0558], ["Ga", 0.4992, 0.8333, 0.0549], ["Ga", 0.5012, 0.3313, 0.0559], ["Ga", 0.6678, 0.6678, 0.0571], ["Ga", 0.8344, 0.0008, 0.0558], ["Ga", 0.6666, 0.1663, 0.0543], ["Ga", 0.8331, 0.4984, 0.056], ["Ga", 0.0014, 0.8344, 0.0571], ["Ga", 0.9989, 0.3322, 0.0563], ["N", 0.0, 0.5, 0.0691], ["N", 0.1667, 0.8333, 0.0691], ["N", 0.0, 0.0, 0.0691], ["N", 0.1667, 0.3333, 0.0691], ["N", 0.3333, 0.6667, 0.0691], ["N", 0.3333, 0.1667, 0.0691], ["N", 0.5, 0.5, 0.0691], ["N", 0.6667, 0.8333, 0.0691], ["N", 0.5, 0.0, 0.0691], ["N", 0.6667, 0.3333, 0.0691], ["N", 0.8333, 0.6667, 0.0691], ["N", 0.8333, 0.1667, 0.0691], ["Ga", 0.0, 0.5, 0.1109], ["Ga", 0.1667, 0.8333, 0.1109], ["Ga", 0.0, 0.0, 0.1109], ["Ga", 0.1667, 0.3333, 0.1109], ["Ga", 0.3333, 0.6667, 0.1109], ["Ga", 0.3333, 0.1667, 0.1109], ["Ga", 0.5, 0.5, 0.1109], ["Ga", 0.6667, 0.8333, 0.1109], ["Ga", 0.5, 0.0, 0.1109], ["Ga", 0.6667, 0.3333, 0.1109], ["Ga", 0.8333, 0.6667, 0.1109], ["Ga", 0.8333, 0.1667, 0.1109], ["N", 0.1667, 0.6667, 0.1246], ["N", 0.3333, 1.0, 0.1246], ["N", 0.1667, 0.1667, 0.1246], ["N", 0.3333, 0.5, 0.1246], ["N", 0.5, 0.8333, 0.1246], ["N", 0.5, 0.3333, 0.1246], ["N", 0.6667, 0.6667, 0.1246], ["N", 0.8333, 1.0, 0.1246], ["N", 0.6667, 0.1667, 0.1246], ["N", 0.8333, 0.5, 0.1246], ["N", 0.0, 0.8333, 0.1246], ["N", 1.0, 0.3333, 0.1246], ["Ga", 0.1667, 0.6667, 0.1664], ["Ga", 0.3333, 1.0, 0.1664], ["Ga", 0.1667, 0.1667, 0.1664], ["Ga", 0.3333, 0.5, 0.1664], ["Ga", 0.5, 0.8333, 0.1664], ["Ga", 0.5, 0.3333, 0.1664], ["Ga", 0.6667, 0.6667, 0.1664], ["Ga", 0.8333, 1.0, 0.1664], ["Ga", 0.6667, 0.1667, 0.1664], ["Ga", 0.8333, 0.5, 0.1664], ["Ga", 0.0, 0.8333, 0.1664], ["Ga", 1.0, 0.3333, 0.1664], ["N", 0.0, 0.5, 0.18], ["N", 0.1667, 0.8333, 0.18], ["N", 0.0, 0.0, 0.18], ["N", 0.1667, 0.3333, 0.18], ["N", 0.3333, 0.6667, 0.18], ["N", 0.3333, 0.1667, 0.18], ["N", 0.5, 0.5, 0.18], ["N", 0.6667, 0.8333, 0.18], ["N", 0.5, 0.0, 0.18], ["N", 0.6667, 0.3333, 0.18], ["N", 0.8333, 0.6667, 0.18], ["N", 0.8333, 0.1667, 0.18], ["Ga", 0.0, 0.5, 0.2218], ["Ga", 0.1667, 0.8333, 0.2218], ["Ga", 0.0, 0.0, 0.2218], ["Ga", 0.1667, 0.3333, 0.2218], ["Ga", 0.3333, 0.6667, 0.2218], ["Ga", 0.3333, 0.1667, 0.2218], ["Ga", 0.5, 0.5, 0.2218], ["Ga", 0.6667, 0.8333, 0.2218], ["Ga", 0.5, 0.0, 0.2218], ["Ga", 0.6667, 0.3333, 0.2218], ["Ga", 0.8333, 0.6667, 0.2218], ["Ga", 0.8333, 0.1667, 0.2218], ["N", 0.1667, 0.6667, 0.2355], ["N", 0.3333, 1.0, 0.2355], ["N", 0.1667, 0.1667, 0.2355], ["N", 0.3333, 0.5, 0.2355], ["N", 0.5, 0.8333, 0.2355], ["N", 0.5, 0.3333, 0.2355], ["N", 0.6667, 0.6667, 0.2355], ["N", 0.8333, 1.0, 0.2355], ["N", 0.6667, 0.1667, 0.2355], ["N", 0.8333, 0.5, 0.2355], ["N", 0.0, 0.8333, 0.2355], ["N", 1.0, 0.3333, 0.2355], ["H", 0.3333, 1.0, 0.2573], ["H", 0.1667, 0.1667, 0.2573], ["H", 0.3333, 0.5, 0.2573], ["H", 0.5, 0.8333, 0.2573], ["H", 0.6667, 0.6667, 0.2573], ["H", 0.6667, 0.1667, 0.2573], ["H", 0.8333, 0.5, 0.2573], ["H", 0.0, 0.8333, 0.2573], ["H", 1.0, 0.3333, 0.2573], ["Al", 0.5131, 0.3498, 0.6536], ["Al", 0.1987, 0.2412, 0.8562], ["O", 0.2196, 0.3688, 0.8298], ["Al", 0.5736, 0.0182, 0.8673], ["N", 0.0034, 0.091, 0.8461], ["B", 0.2757, 0.4915, 0.6487], ["B", 0.231, 0.894, 0.6581], ["O", 0.515, 0.9299, 0.7892], ["Al", 0.812, 0.2791, 0.8905], ["Al", 0.6529, 0.6737, 0.6535], ["B", 0.2944, 0.2709, 0.9123], ["O", 0.8828, 0.1803, 0.9622], ["N", 0.2212, 0.7972, 0.6397], ["O", 0.6921, 0.8228, 0.965], ["O", 0.9428, 0.2756, 0.9148], ["O", 0.3475, 0.1686, 0.7191], ["N", 0.5981, 0.2513, 0.6404], ["N", 0.1227, 0.4624, 0.7116], ["Al", 0.8572, 0.1559, 0.8408], ["B", 0.305, 0.7376, 0.6511], ["B", 0.1597, 0.0653, 0.9484], ["B", 0.2153, 0.1534, 0.7168], ["B", 0.8272, 0.0921, 0.7303], ["B", 0.8842, 0.1547, 0.9344], ["N", 0.8434, 0.8945, 0.8772], ["N", 0.4785, 0.8268, 0.8594], ["B", 0.8722, 0.3506, 0.6511], ["Al", 0.958, 0.3587, 0.7886], ["O", 0.135, 0.8049, 0.9643], ["B", 0.4781, 0.7851, 0.8885], ["Al", 0.1192, 0.6399, 0.9015], ["Al", 0.3783, 0.9595, 0.787], ["O", 0.8679, 0.0775, 0.7565], ["B", 0.9282, 0.86, 0.6539], ["Al", 0.4012, 0.8443, 0.9348], ["N", 0.3399, 0.6758, 0.8147], ["B", 0.4061, 0.7473, 0.8371], ["O", 0.5328, 0.9985, 0.6345], ["Al", 0.845, 0.6245, 0.7511], ["O", 0.3575, 0.3972, 0.9251], ["O", 0.7479, 0.3906, 0.8233], ["B", 0.8874, 0.5728, 0.8853], ["Al", 0.8713, 0.533, 0.9478], ["O", 0.939, 0.2092, 0.8069], ["B", 0.8399, 0.7051, 0.8454], ["Al", 0.7047, 0.4116, 0.7026], ["Al", 0.7843, 0.8333, 0.7065], ["B", 0.7407, 0.2664, 0.7435], ["O", 0.9196, 0.316, 0.8593], ["N", 0.6572, 0.5476, 0.7671], ["O", 0.0101, 0.9713, 0.7898], ["O", 0.2962, 0.6203, 0.6359], ["O", 0.505, 0.3377, 0.8169], ["O", 0.3905, 0.7916, 0.6729], ["Al", 0.0611, 0.1355, 0.8086], ["O", 0.3337, 0.2196, 0.6392], ["O", 0.0243, 0.6057, 0.8686], ["N", 0.0195, 0.9493, 0.9589], ["Al", 0.6687, 0.4828, 0.8062], ["O", 0.3645, 0.019, 0.7534], ["O", 0.01, 0.5011, 0.9619], ["O", 0.632, 0.8138, 0.6375], ["O", 0.1456, 0.3141, 0.8864], ["O", 0.5292, 0.9033, 0.9062], ["O", 0.4357, 0.113, 0.8076], ["B", 0.3822, 0.2101, 0.8058], ["Al", 0.3416, 0.5481, 0.9266], ["N", 0.6379, 0.0825, 0.6772], ["B", 0.6335, 0.2669, 0.9366], ["B", 0.9404, 0.9481, 0.8535], ["O", 0.5483, 0.5112, 0.6341], ["O", 0.8898, 0.6888, 0.9653], ["N", 0.8184, 0.7815, 0.7428], ["O", 0.169, 0.4127, 0.9643], ["Al", 0.238, 0.538, 0.7426], ["N", 0.8168, 0.3418, 0.681], ["O", 0.0292, 0.984, 0.6396], ["O", 0.2022, 0.8252, 0.7994], ["O", 0.6751, 0.1183, 0.8359], ["O", 0.8712, 0.5319, 0.7222], ["N", 0.8509, 0.0277, 0.9214], ["B", 0.4137, 0.1835, 0.8766], ["N", 0.7106, 0.3778, 0.9572], ["B", 0.6873, 0.6961, 0.7611], ["N", 0.173, 0.1998, 0.692], ["O", 0.2795, 0.082, 0.9639], ["O", 0.3726, 0.6834, 0.9551], ["O", 0.1885, 0.3705, 0.6363], ["Al", 0.5766, 0.8864, 0.6683], ["N", 0.3662, 0.2367, 0.7695], ["N", 0.3682, 0.4744, 0.7299], ["O", 0.9178, 0.8557, 0.682], ["O", 0.0185, 0.5082, 0.8134], ["Al", 0.8287, 0.8809, 0.9423], ["N", 0.1312, 0.1093, 0.7427], ["O", 0.6426, 0.2929, 0.7318], ["O", 0.3873, 0.4805, 0.7907], ["O", 0.6005, 0.7403, 0.7687], ["B", 0.5939, 0.1218, 0.6507], ["O", 0.9535, 0.48, 0.6392], ["B", 0.0845, 0.3575, 0.904], ["O", 0.2513, 0.1614, 0.8215], ["O", 0.3405, 0.4966, 0.6737], ["N", 0.4427, 0.9838, 0.9607], ["Al", 0.2168, 0.3757, 0.7012], ["O", 0.8321, 0.7405, 0.6381], ["O", 0.9511, 0.683, 0.7804], ["Al", 0.0436, 0.8338, 0.8004], ["Al", 0.4572, 0.4387, 0.7607], ["Al", 0.492, 0.5524, 0.6992], ["Al", 0.9126, 0.4591, 0.8439], ["B", 0.8219, 0.7657, 0.8916], ["Al", 0.5887, 0.2195, 0.8299], ["B", 0.1019, 0.466, 0.9491], ["O", 0.7945, 0.7456, 0.9195], ["B", 0.4075, 0.0847, 0.9525], ["B", 0.8203, 0.9984, 0.8923], ["N", 0.8364, 0.667, 0.8748], ["N", 0.6154, 0.736, 0.6881], ["B", 0.37, 0.1369, 0.7469], ["B", 0.27, 0.3858, 0.8032], ["O", 0.6875, 0.2177, 0.9174], ["N", 0.5015, 0.1439, 0.8672], ["O", 0.8152, 0.003, 0.709], ["N", 0.1483, 0.4955, 0.9186], ["O", 0.9595, 0.8429, 0.8379], ["Al", 0.1787, 0.6369, 0.7939], ["O", 0.4361, 0.6572, 0.8988], ["O", 0.4855, 0.2042, 0.9381], ["B", 0.2206, 0.2021, 0.764], ["O", 0.8525, 0.2303, 0.6379], ["N", 0.5867, 0.4605, 0.6862], ["O", 0.2559, 0.7898, 0.9132], ["O", 0.1728, 0.2684, 0.7829], ["B", 0.7415, 0.1951, 0.6929], ["O", 0.9468, 0.5989, 0.9149], ["O", 0.3138, 0.6998, 0.76], ["O", 0.116, 0.4729, 0.7713], ["O", 0.7667, 0.0722, 0.8773], ["B", 0.0209, 0.8152, 0.9617], ["Al", 0.1854, 0.1168, 0.6611], ["Al", 0.4637, 0.7605, 0.7821], ["N", 0.7968, 0.204, 0.7226], ["Al", 0.9491, 0.4232, 0.7108], ["O", 0.808, 0.3194, 0.7684], ["O", 0.1801, 0.1536, 0.9275], ["N", 0.3239, 0.2289, 0.884], ["Al", 0.9497, 0.9771, 0.7547], ["O", 0.7507, 0.6402, 0.8247], ["O", 0.7973, 0.428, 0.8799], ["O", 0.2277, 0.9855, 0.673]]}, "structure_after_r2scan": {"lattice_angstrom": [[9.567, 5.524, 0.0], [-9.567, 5.524, 0.0], [0.0, 0.0, 46.833]], "sites_fractional": [["Ga", 0.9914, 0.495, 0.6007], ["Ga", 0.1721, 0.8264, 0.5999], ["Ga", 0.001, 0.9977, 0.5987], ["Ga", 0.1657, 0.3366, 0.5976], ["Ga", 0.3282, 0.66, 0.5949], ["Ga", 0.3358, 0.1735, 0.6001], ["Ga", 0.506, 0.5027, 0.5952], ["Ga", 0.6604, 0.8357, 0.5996], ["Ga", 0.501, 0.0023, 0.5966], ["Ga", 0.6553, 0.3181, 0.6022], ["Ga", 0.8313, 0.6705, 0.5991], ["Ga", 0.8355, 0.1763, 0.6003], ["N", 0.1597, 0.6589, 0.5847], ["N", 0.3302, 0.0019, 0.5864], ["N", 0.1643, 0.1666, 0.5861], ["N", 0.3361, 0.4987, 0.5838], ["N", 0.4934, 0.83, 0.5842], ["N", 0.4993, 0.3319, 0.5843], ["N", 0.6704, 0.6754, 0.5841], ["N", 0.8341, 0.0034, 0.5878], ["N", 0.6692, 0.1665, 0.5838], ["N", 0.8232, 0.4974, 0.5874], ["N", 0.0052, 0.8317, 0.5864], ["N", 0.0011, 0.3369, 0.5845], ["Ga", 0.1642, 0.6651, 0.5434], ["Ga", 0.3326, 0.0007, 0.5442], ["Ga", 0.1668, 0.1668, 0.544], ["Ga", 0.3336, 0.4993, 0.5426], ["Ga", 0.4999, 0.8333, 0.5431], ["Ga", 0.5006, 0.3322, 0.5435], ["Ga", 0.6679, 0.6685, 0.5432], ["Ga", 0.8332, 0.0013, 0.5448], ["Ga", 0.668, 0.1681, 0.5433], ["Ga", 0.8309, 0.4988, 0.5451], ["Ga", 0.0008, 0.8326, 0.5441], ["Ga", 0.9996, 0.334, 0.5436], ["N", 0.0, 0.5, 0.53], ["N", 0.1667, 0.8333, 0.53], ["N", 0.0, 0.0, 0.53], ["N", 0.1667, 0.3333, 0.53], ["N", 0.3333, 0.6667, 0.53], ["N", 0.3333, 0.1667, 0.53], ["N", 0.5, 0.5, 0.53], ["N", 0.6667, 0.8333, 0.53], ["N", 0.5, 0.0, 0.53], ["N", 0.6667, 0.3333, 0.53], ["N", 0.8333, 0.6667, 0.53], ["N", 0.8333, 0.1667, 0.53], ["Ga", 0.0, 0.5, 0.4882], ["Ga", 0.1667, 0.8333, 0.4882], ["Ga", 0.0, 0.0, 0.4882], ["Ga", 0.1667, 0.3333, 0.4882], ["Ga", 0.3333, 0.6667, 0.4882], ["Ga", 0.3333, 0.1667, 0.4882], ["Ga", 0.5, 0.5, 0.4882], ["Ga", 0.6667, 0.8333, 0.4882], ["Ga", 0.5, 0.0, 0.4882], ["Ga", 0.6667, 0.3333, 0.4882], ["Ga", 0.8333, 0.6667, 0.4882], ["Ga", 0.8333, 0.1667, 0.4882], ["N", 0.1667, 0.6667, 0.4745], ["N", 0.3333, 1.0, 0.4745], ["N", 0.1667, 0.1667, 0.4745], ["N", 0.3333, 0.5, 0.4745], ["N", 0.5, 0.8333, 0.4745], ["N", 0.5, 0.3333, 0.4745], ["N", 0.6667, 0.6667, 0.4745], ["N", 0.8333, 1.0, 0.4745], ["N", 0.6667, 0.1667, 0.4745], ["N", 0.8333, 0.5, 0.4745], ["N", 0.0, 0.8333, 0.4745], ["N", 1.0, 0.3333, 0.4745], ["Ga", 0.1667, 0.6667, 0.4327], ["Ga", 0.3333, 1.0, 0.4327], ["Ga", 0.1667, 0.1667, 0.4327], ["Ga", 0.3333, 0.5, 0.4327], ["Ga", 0.5, 0.8333, 0.4327], ["Ga", 0.5, 0.3333, 0.4327], ["Ga", 0.6667, 0.6667, 0.4327], ["Ga", 0.8333, 1.0, 0.4327], ["Ga", 0.6667, 0.1667, 0.4327], ["Ga", 0.8333, 0.5, 0.4327], ["Ga", 0.0, 0.8333, 0.4327], ["Ga", 1.0, 0.3333, 0.4327], ["N", 0.0, 0.5, 0.4191], ["N", 0.1667, 0.8333, 0.4191], ["N", 0.0, 0.0, 0.4191], ["N", 0.1667, 0.3333, 0.4191], ["N", 0.3333, 0.6667, 0.4191], ["N", 0.3333, 0.1667, 0.4191], ["N", 0.5, 0.5, 0.4191], ["N", 0.6667, 0.8333, 0.4191], ["N", 0.5, 0.0, 0.4191], ["N", 0.6667, 0.3333, 0.4191], ["N", 0.8333, 0.6667, 0.4191], ["N", 0.8333, 0.1667, 0.4191], ["Ga", 0.0, 0.5, 0.3773], ["Ga", 0.1667, 0.8333, 0.3773], ["Ga", 0.0, 0.0, 0.3773], ["Ga", 0.1667, 0.3333, 0.3773], ["Ga", 0.3333, 0.6667, 0.3773], ["Ga", 0.3333, 0.1667, 0.3773], ["Ga", 0.5, 0.5, 0.3773], ["Ga", 0.6667, 0.8333, 0.3773], ["Ga", 0.5, 0.0, 0.3773], ["Ga", 0.6667, 0.3333, 0.3773], ["Ga", 0.8333, 0.6667, 0.3773], ["Ga", 0.8333, 0.1667, 0.3773], ["N", 0.1667, 0.6667, 0.3636], ["N", 0.3333, 1.0, 0.3636], ["N", 0.1667, 0.1667, 0.3636], ["N", 0.3333, 0.5, 0.3636], ["N", 0.5, 0.8333, 0.3636], ["N", 0.5, 0.3333, 0.3636], ["N", 0.6667, 0.6667, 0.3636], ["N", 0.8333, 1.0, 0.3636], ["N", 0.6667, 0.1667, 0.3636], ["N", 0.8333, 0.5, 0.3636], ["N", 0.0, 0.8333, 0.3636], ["N", 1.0, 0.3333, 0.3636], ["H", 0.3333, 1.0, 0.3418], ["H", 0.1667, 0.1667, 0.3418], ["H", 0.3333, 0.5, 0.3418], ["H", 0.5, 0.8333, 0.3418], ["H", 0.6667, 0.6667, 0.3418], ["H", 0.6667, 0.1667, 0.3418], ["H", 0.8333, 0.5, 0.3418], ["H", 0.0, 0.8333, 0.3418], ["H", 1.0, 0.3333, 0.3418], ["Ga", 0.0043, 0.5009, 0.002], ["Ga", 0.1733, 0.8331, 0.002], ["Ga", 0.9983, 0.9955, 0.0001], ["Ga", 0.1622, 0.3412, 0.9996], ["Ga", 0.343, 0.6704, 0.9946], ["Ga", 0.3258, 0.1589, 0.0023], ["Ga", 0.5024, 0.4982, 0.0057], ["Ga", 0.669, 0.8352, 0.0011], ["Ga", 0.4961, 0.9971, 0.9978], ["Ga", 0.674, 0.3376, 0.9959], ["Ga", 0.8373, 0.6686, 0.0043], ["Ga", 0.8349, 0.1657, 0.999], ["N", 0.1763, 0.6657, 0.013], ["N", 0.3338, 0.0002, 0.0159], ["N", 0.1636, 0.1716, 0.012], ["N", 0.3375, 0.5034, 0.0126], ["N", 0.5005, 0.8336, 0.0128], ["N", 0.4992, 0.3279, 0.0121], ["N", 0.6677, 0.6636, 0.0151], ["N", 0.8376, 0.0021, 0.0143], ["N", 0.6666, 0.1667, 0.0115], ["N", 0.8361, 0.4997, 0.0144], ["N", 0.0043, 0.8359, 0.0162], ["N", 0.9969, 0.3326, 0.0151], ["Ga", 0.1689, 0.6667, 0.0549], ["Ga", 0.3339, 0.9993, 0.0563], ["Ga", 0.1653, 0.1673, 0.055], ["Ga", 0.3326, 0.5017, 0.0552], ["Ga", 0.4988, 0.8334, 0.0544], ["Ga", 0.5009, 0.3313, 0.0554], ["Ga", 0.6676, 0.6677, 0.0567], ["Ga", 0.8343, 0.001, 0.0554], ["Ga", 0.6665, 0.1662, 0.0538], ["Ga", 0.8334, 0.4987, 0.0557], ["Ga", 0.0013, 0.8346, 0.0567], ["Ga", 0.9986, 0.3324, 0.0558], ["N", 0.0, 0.5, 0.0691], ["N", 0.1667, 0.8333, 0.0691], ["N", 0.0, 0.0, 0.0691], ["N", 0.1667, 0.3333, 0.0691], ["N", 0.3333, 0.6667, 0.0691], ["N", 0.3333, 0.1667, 0.0691], ["N", 0.5, 0.5, 0.0691], ["N", 0.6667, 0.8333, 0.0691], ["N", 0.5, 0.0, 0.0691], ["N", 0.6667, 0.3333, 0.0691], ["N", 0.8333, 0.6667, 0.0691], ["N", 0.8333, 0.1667, 0.0691], ["Ga", 0.0, 0.5, 0.1109], ["Ga", 0.1667, 0.8333, 0.1109], ["Ga", 0.0, 0.0, 0.1109], ["Ga", 0.1667, 0.3333, 0.1109], ["Ga", 0.3333, 0.6667, 0.1109], ["Ga", 0.3333, 0.1667, 0.1109], ["Ga", 0.5, 0.5, 0.1109], ["Ga", 0.6667, 0.8333, 0.1109], ["Ga", 0.5, 0.0, 0.1109], ["Ga", 0.6667, 0.3333, 0.1109], ["Ga", 0.8333, 0.6667, 0.1109], ["Ga", 0.8333, 0.1667, 0.1109], ["N", 0.1667, 0.6667, 0.1246], ["N", 0.3333, 1.0, 0.1246], ["N", 0.1667, 0.1667, 0.1246], ["N", 0.3333, 0.5, 0.1246], ["N", 0.5, 0.8333, 0.1246], ["N", 0.5, 0.3333, 0.1246], ["N", 0.6667, 0.6667, 0.1246], ["N", 0.8333, 1.0, 0.1246], ["N", 0.6667, 0.1667, 0.1246], ["N", 0.8333, 0.5, 0.1246], ["N", 0.0, 0.8333, 0.1246], ["N", 1.0, 0.3333, 0.1246], ["Ga", 0.1667, 0.6667, 0.1664], ["Ga", 0.3333, 1.0, 0.1664], ["Ga", 0.1667, 0.1667, 0.1664], ["Ga", 0.3333, 0.5, 0.1664], ["Ga", 0.5, 0.8333, 0.1664], ["Ga", 0.5, 0.3333, 0.1664], ["Ga", 0.6667, 0.6667, 0.1664], ["Ga", 0.8333, 1.0, 0.1664], ["Ga", 0.6667, 0.1667, 0.1664], ["Ga", 0.8333, 0.5, 0.1664], ["Ga", 0.0, 0.8333, 0.1664], ["Ga", 1.0, 0.3333, 0.1664], ["N", 0.0, 0.5, 0.18], ["N", 0.1667, 0.8333, 0.18], ["N", 0.0, 0.0, 0.18], ["N", 0.1667, 0.3333, 0.18], ["N", 0.3333, 0.6667, 0.18], ["N", 0.3333, 0.1667, 0.18], ["N", 0.5, 0.5, 0.18], ["N", 0.6667, 0.8333, 0.18], ["N", 0.5, 0.0, 0.18], ["N", 0.6667, 0.3333, 0.18], ["N", 0.8333, 0.6667, 0.18], ["N", 0.8333, 0.1667, 0.18], ["Ga", 0.0, 0.5, 0.2218], ["Ga", 0.1667, 0.8333, 0.2218], ["Ga", 0.0, 0.0, 0.2218], ["Ga", 0.1667, 0.3333, 0.2218], ["Ga", 0.3333, 0.6667, 0.2218], ["Ga", 0.3333, 0.1667, 0.2218], ["Ga", 0.5, 0.5, 0.2218], ["Ga", 0.6667, 0.8333, 0.2218], ["Ga", 0.5, 0.0, 0.2218], ["Ga", 0.6667, 0.3333, 0.2218], ["Ga", 0.8333, 0.6667, 0.2218], ["Ga", 0.8333, 0.1667, 0.2218], ["N", 0.1667, 0.6667, 0.2355], ["N", 0.3333, 1.0, 0.2355], ["N", 0.1667, 0.1667, 0.2355], ["N", 0.3333, 0.5, 0.2355], ["N", 0.5, 0.8333, 0.2355], ["N", 0.5, 0.3333, 0.2355], ["N", 0.6667, 0.6667, 0.2355], ["N", 0.8333, 1.0, 0.2355], ["N", 0.6667, 0.1667, 0.2355], ["N", 0.8333, 0.5, 0.2355], ["N", 0.0, 0.8333, 0.2355], ["N", 1.0, 0.3333, 0.2355], ["H", 0.3333, 1.0, 0.2573], ["H", 0.1667, 0.1667, 0.2573], ["H", 0.3333, 0.5, 0.2573], ["H", 0.5, 0.8333, 0.2573], ["H", 0.6667, 0.6667, 0.2573], ["H", 0.6667, 0.1667, 0.2573], ["H", 0.8333, 0.5, 0.2573], ["H", 0.0, 0.8333, 0.2573], ["H", 1.0, 0.3333, 0.2573], ["Al", 0.5081, 0.3497, 0.6536], ["Al", 0.1933, 0.2412, 0.8551], ["O", 0.2095, 0.3682, 0.829], ["Al", 0.5675, 0.0196, 0.8652], ["N", 0.9947, 0.094, 0.8451], ["B", 0.2715, 0.4917, 0.6487], ["B", 0.231, 0.8943, 0.6589], ["O", 0.5092, 0.9312, 0.7883], ["Al", 0.8037, 0.2794, 0.8897], ["Al", 0.6487, 0.6655, 0.6553], ["B", 0.2897, 0.2712, 0.9114], ["O", 0.8848, 0.1829, 0.9618], ["N", 0.2195, 0.7992, 0.6395], ["O", 0.6904, 0.8222, 0.9647], ["O", 0.937, 0.2784, 0.9144], ["O", 0.3453, 0.1763, 0.7187], ["N", 0.5899, 0.2487, 0.6398], ["N", 0.1182, 0.4655, 0.7098], ["Al", 0.8512, 0.1594, 0.84], ["B", 0.3019, 0.7384, 0.6512], ["B", 0.1556, 0.0666, 0.948], ["B", 0.2107, 0.1543, 0.7166], ["B", 0.8209, 0.0954, 0.7298], ["B", 0.88, 0.1573, 0.9335], ["N", 0.8367, 0.8969, 0.8764], ["N", 0.4748, 0.8288, 0.8581], ["B", 0.8688, 0.3535, 0.651], ["Al", 0.9478, 0.3629, 0.7879], ["O", 0.1305, 0.8073, 0.9638], ["B", 0.474, 0.7859, 0.8871], ["Al", 0.1157, 0.6425, 0.9006], ["Al", 0.3754, 0.9647, 0.7861], ["O", 0.8602, 0.0787, 0.7558], ["B", 0.9225, 0.8569, 0.6539], ["Al", 0.3992, 0.8444, 0.9336], ["N", 0.3291, 0.6769, 0.8138], ["B", 0.3982, 0.7477, 0.8359], ["O", 0.5314, 0.9985, 0.6341], ["Al", 0.8408, 0.6291, 0.7508], ["O", 0.3517, 0.3968, 0.9248], ["O", 0.7439, 0.3954, 0.8233], ["B", 0.883, 0.5759, 0.8849], ["Al", 0.8679, 0.5351, 0.9467], ["O", 0.9323, 0.215, 0.8061], ["B", 0.8374, 0.7096, 0.8447], ["Al", 0.7031, 0.4195, 0.7024], ["Al", 0.7778, 0.8367, 0.7067], ["B", 0.7325, 0.2693, 0.7429], ["O", 0.913, 0.3186, 0.8588], ["N", 0.6523, 0.5505, 0.7667], ["O", 0.0035, 0.9759, 0.7895], ["O", 0.2931, 0.6213, 0.6359], ["O", 0.501, 0.3413, 0.8167], ["O", 0.3868, 0.7936, 0.6729], ["Al", 0.0522, 0.1409, 0.8079], ["O", 0.328, 0.2188, 0.6389], ["O", 0.0205, 0.6067, 0.868], ["N", 0.0153, 0.951, 0.9586], ["Al", 0.664, 0.4867, 0.8059], ["O", 0.3668, 0.0266, 0.7523], ["O", 0.0067, 0.5035, 0.9613], ["O", 0.6298, 0.8094, 0.6381], ["O", 0.1387, 0.3137, 0.8857], ["O", 0.525, 0.9021, 0.9053], ["O", 0.431, 0.1166, 0.8071], ["B", 0.3778, 0.2139, 0.8055], ["Al", 0.3374, 0.5482, 0.9249], ["N", 0.6344, 0.0836, 0.6769], ["B", 0.6301, 0.2695, 0.9366], ["B", 0.9336, 0.9511, 0.8526], ["O", 0.5453, 0.5095, 0.6334], ["O", 0.886, 0.6889, 0.9653], ["N", 0.8127, 0.7851, 0.7427], ["O", 0.1644, 0.414, 0.9639], ["Al", 0.2289, 0.5393, 0.7416], ["N", 0.8114, 0.3446, 0.6803], ["O", 0.0253, 0.9808, 0.6395], ["O", 0.1984, 0.8327, 0.7981], ["O", 0.67, 0.1219, 0.8346], ["O", 0.8679, 0.5367, 0.7217], ["N", 0.8425, 0.0297, 0.9207], ["B", 0.4094, 0.1857, 0.8759], ["N", 0.7077, 0.3808, 0.9572], ["B", 0.6806, 0.699, 0.7609], ["N", 0.1678, 0.1998, 0.6917], ["O", 0.2751, 0.0824, 0.9637], ["O", 0.3713, 0.684, 0.9544], ["O", 0.1826, 0.3718, 0.636], ["Al", 0.5745, 0.8849, 0.6697], ["N", 0.362, 0.2404, 0.7689], ["N", 0.3607, 0.4749, 0.7296], ["O", 0.9088, 0.8537, 0.6819], ["O", 0.0119, 0.5128, 0.8125], ["Al", 0.8251, 0.8846, 0.9412], ["N", 0.1267, 0.1093, 0.7424], ["O", 0.6361, 0.297, 0.7306], ["O", 0.3801, 0.4828, 0.7905], ["O", 0.591, 0.7405, 0.7678], ["B", 0.5902, 0.121, 0.6505], ["O", 0.9531, 0.4828, 0.639], ["B", 0.0788, 0.3584, 0.9032], ["O", 0.2472, 0.1659, 0.8213], ["O", 0.338, 0.4959, 0.6733], ["N", 0.4381, 0.9831, 0.9601], ["Al", 0.2107, 0.3753, 0.701], ["O", 0.8288, 0.736, 0.6382], ["O", 0.9489, 0.6889, 0.7797], ["Al", 0.0394, 0.8397, 0.7999], ["Al", 0.451, 0.4422, 0.7607], ["Al", 0.4858, 0.5549, 0.6998], ["Al", 0.909, 0.4626, 0.8433], ["B", 0.8211, 0.7704, 0.8908], ["Al", 0.5844, 0.2247, 0.8293], ["B", 0.0981, 0.4672, 0.9483], ["O", 0.7981, 0.7507, 0.9191], ["B", 0.4038, 0.0852, 0.9521], ["B", 0.8127, 0.0002, 0.8914], ["N", 0.8359, 0.6721, 0.8741], ["N", 0.6085, 0.7373, 0.6887], ["B", 0.3705, 0.1443, 0.7464], ["B", 0.262, 0.3869, 0.8026], ["O", 0.6827, 0.2197, 0.9176], ["N", 0.498, 0.1463, 0.8668], ["O", 0.8079, 0.0063, 0.7081], ["N", 0.1442, 0.497, 0.918], ["O", 0.9554, 0.8474, 0.8372], ["Al", 0.1704, 0.6412, 0.7926], ["O", 0.4297, 0.6567, 0.8972], ["O", 0.482, 0.207, 0.9387], ["B", 0.216, 0.2028, 0.7638], ["O", 0.8467, 0.2328, 0.6374], ["N", 0.5888, 0.4721, 0.6848], ["O", 0.2515, 0.7911, 0.913], ["O", 0.167, 0.27, 0.7822], ["B", 0.7364, 0.1983, 0.6925], ["O", 0.9452, 0.6046, 0.9144], ["O", 0.3052, 0.701, 0.7591], ["O", 0.1025, 0.4748, 0.7695], ["O", 0.7591, 0.0749, 0.8767], ["B", 0.0157, 0.8161, 0.9612], ["Al", 0.181, 0.1153, 0.6613], ["Al", 0.455, 0.7611, 0.7814], ["N", 0.7924, 0.2089, 0.7222], ["Al", 0.9433, 0.4231, 0.7107], ["O", 0.7953, 0.3199, 0.7683], ["O", 0.1766, 0.1533, 0.9269], ["N", 0.3191, 0.2307, 0.8833], ["Al", 0.9445, 0.9807, 0.7544], ["O", 0.7467, 0.6442, 0.8242], ["O", 0.7923, 0.431, 0.8805], ["O", 0.2252, 0.9857, 0.6732]]}, "definitions": "The barrier for holes is the channel's valence edge less the insulator's, and that for electrons is the insulator's conduction edge less the channel's. By our own rule, the glass's valence edge passes over one filled level for every 20 anions, which in oxides usually puts it 0.2 to 0.7 eV under the highest, and with nitrogen can put it further. Its conduction edge passes over up to as many empty levels that are spread over fewer than ten atoms.", "run_times": ["r²SCAN and HSE06 on the channel's crystal (4 atoms): 11 s on 16 vCPUs (Intel Xeon).", "melt, quench and vibrations of the glass with PET-MAD, 6 runs (134 atoms): 3,518 to 6,356 s each on 4 vCPUs (AMD EPYC).", "r²SCAN relaxation of the glass in the DFT code, 6 runs (134 atoms): 129 to 418 s each on 16 vCPUs (AMD EPYC, Intel Xeon).", "levels of the glass in the DFT code, once with HSE06 and twice with dielectric-dependent PBE0, 6 runs (134 atoms): 173 to 423 s each on 16 vCPUs (AMD EPYC, Intel Xeon).", "melt and quench of the insulator on the channel with PET-MAD, 10 runs (319 atoms): 717 to 1,908 s each on 16 vCPUs (AMD EPYC, Intel Xeon).", "r²SCAN relaxation of the stack in the DFT code, 10 runs (409 atoms): 470 to 1,843 s each on 16 vCPUs (AMD EPYC, Intel Xeon)."]}